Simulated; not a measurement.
{"formula": "C20H30Se", "space_group": "C2", "property": "Bader charges", "method": {"name": "r²SCAN+rVV10, with Bader's analysis of the density", "program": "our DFT code", "known_error": "In our tests on over 100 crystals, our DFT code's and VASP's mean charges of an element differed by 0.01 e in the median, and by about 0.3 e at most, in perchlorates, where our DFT code's match a calculation with all the electrons."}, "notes": ["Sites are numbered by element in the order of the structure's list, and are given only where an element's atoms differ by 0.05 e or more.", "A Bader charge is not an oxidation state: in a salt it's usually smaller, and in an alloy it also counts how the atoms share the space.", "Our own script averages the atoms' charges, and gives any maximum of the density on a bond between two like atoms of a non-metal or metalloid to those atoms.", "The remaining notes are on the crystal's structure and ground state.", "In a crystal of molecules, the gap in r²SCAN+rVV10 was typically 35 to 45% narrower than by G₀W₀ in our tests."], "structure": {"cell": {"a": 11.121, "b": 6.768, "c": 12.137, "beta": 109.61}, "sites": [["C", "4c", 0.1014, 0, 0.3232], ["C", "4c", 0.1034, 0.4562, 0.7297], ["C", "4c", 0.1295, 0.0392, -0.0014], ["C", "4c", 0.1751, 0.756, 0.137], ["C", "4c", 0.1764, 0.3369, 0.663], ["C", "4c", 0.1876, 0.9476, 0.1149], ["C", "4c", 0.1973, 0.6748, 0.5747], ["C", "4c", 0.23, 0.5719, 0.7851], ["C", "4c", 0.2394, 0.0252, 0.3296], ["C", "4c", 0.2454, 0.6745, 0.2566], ["H", "4c", 0.0271, 0.546, 0.6713], ["H", "4c", 0.0497, 0.1385, 0.2956], ["H", "4c", 0.0511, 0.8851, 0.2622], ["H", "4c", 0.0677, 0.3769, 0.7907], ["H", "4c", 0.0816, 0.932, 0.9308], ["H", "4c", 0.097, 0.9632, 0.4096], ["H", "4c", 0.101, 0.715, 0.5707], ["H", "4c", 0.1173, 0.6567, 0.0695], ["H", "4c", 0.1226, 0.2801, 0.5759], ["H", "4c", 0.178, 0.6065, 0.2938], ["H", "4c", 0.192, 0.6169, 0.489], ["H", "4c", 0.1986, 0.1234, 0.9717], ["H", "4c", 0.191, 0.0544, 0.75], ["H", "4c", 0.2271, 0.7269, 0.8093], ["H", "4c", 0.254, 0.8104, 0.5892], ["Se", "2a", 0, 0.2382, 0]], "relaxed_in": "r²SCAN+rVV10", "starting_structure": "a measured one from the Crystallography Open Database"}, "values": {"mean_charges_e": {"C": -0.03, "H": 0.01, "Se": 0.1}, "charges_of_unlike_sites_e": {"C1": -0.03, "C2": -0.02, "C3": -0.17, "C4": -0.08, "C5": 0.02, "C6": -0.03, "C7": -0.02, "C8": 0.0, "C9": 0.06, "C10": 0.02, "H1": 0.0, "H2": 0.02, "H3": 0.01, "H4": 0.02, "H5": 0.05, "H6": 0.0, "H7": 0.0, "H8": 0.03, "H9": 0.0, "H10": 0.0, "H11": 0.0, "H12": 0.07, "H13": 0.01, "H14": 0.0, "H15": 0.0}, "mean_basin_volumes_Å3": {"C": 8.9, "H": 7.1, "Se": 32.7}}, "ground_state": {"method": "r²SCAN+rVV10", "program": "our DFT code", "energy_above_hull_meV_per_atom": 139, "magnetic_order": "none"}, "notes_on_the_results": {"notes": ["The remaining notes are on the crystal's structure and ground state.", "Its volume ends 6% smaller than in the measured structure from which it began. The calculation leaves out thermal and zero-point expansion."]}, "run_times": {"this_property": ["Our DFT code, r²SCAN+rVV10 single point with Bader charges (51 atoms, 96 k-points): 28 s on 16 vCPUs (AMD EPYC)."]}}